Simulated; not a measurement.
{"formula": "PbYbF5", "space_group": "C2/c", "property": "band gap", "method": {"name": "HSE06, without phonons or spin–orbit coupling", "program": "dft", "known_error": "We have no test on such magnets, and in our tests on 44 magnetic insulators of 3d metals HSE06 missed the measured gap by 0.7 eV on average."}, "notes": ["The least direct gap is taken within one spin.", "HSE06's band edges were sought on its k-mesh, at points where the ground state's bands lie at or near their edges, and where its own levels pointed to a narrower gap. So a place that symmetry doesn't fix is usually taken from those bands, and is only rough.", "Spin–orbit coupling, which is left out, splits a partly filled f shell, and may change this gap markedly.", "Coordinates of k are in the reciprocal axes of the conventional cell.", "The remaining notes are on the crystal's structure and ground state.", "r²SCAN binds trivalent Yb too weakly, by about 0.6 eV for each Yb atom beyond its usual error, and divalent YbCl₂ by 0.4, in our tests against measurement. It also puts Yb's filled 4f levels too high, which narrows the gap of a compound of divalent Yb or closes it.", "r²SCAN can choose the wrong magnetic order, or give one to a crystal that really has none."], "caution": "The crystal's structure or ground state is in some doubt; see the notes after the results.", "structure": {"cell": {"a": 4.28, "b": 15.708, "c": 5.717, "beta": 93.13}, "sites": [["Pb", "4e", 0, 0.1755, 0.25], ["Yb", "4e", 0, 0.4256, 0.25], ["F", "4e", 0, 0.8811, 0.25], ["F", "8f", 0.0109, 0.3122, 0.0077], ["F", "8f", 0.2286, 0.4631, 0.598]], "relaxed_in": "r²SCAN", "starting_structure": "a guess, made by putting other elements into another crystal's structure, and relaxing or resizing it with learned potentials"}, "values": {"band_gap_eV": 5.29, "gap_type": "indirect, but nearly direct", "valence_top_at": "near k = (0.33, 1, 0.33)", "conduction_bottom_at": "zone-boundary point k = (0, 0, 0.5)", "least_direct_gap_eV": 5.31, "least_direct_gap_at": "near k = (0.33, 1, 0.33)", "band_gap_with_spin_orbit_eV": null}, "ground_state": {"method": "r²SCAN", "program": "dft", "energy_above_hull_meV_per_atom": 0, "band_gap_eV": 1.18, "band_gap_with_spin_orbit_eV": 0.86, "magnetic_order": "ferromagnetic", "kind_of_order_is_decided_in_this_method": false}, "notes_on_the_results": {"notes": ["Both edges belong to the minority spin.", "HSE06 with spin–orbit coupling isn't set up here for magnets. The change that the coupling makes in r²SCAN would leave a gap of 4.98 eV, but what it does to this partly filled shell there needn't hold in HSE06.", "The remaining notes are on the crystal's structure and ground state.", "The magnetic order is undecided, since the lowest states are too close to rank with confidence."]}, "run_times": {"this_property": ["HSE06 single point with band energies (14 atoms, 36 k-points, bands at 6 k-points, spin-polarised): 5.7 min on 16 vCPUs (Intel Xeon)."]}}